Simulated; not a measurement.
{"formula": "Zn2TeS", "space_group": "P-4m2", "property": "band gap", "method": {"name": "HSE06, without phonons or spin–orbit coupling, but for the values that name the coupling", "program": "dft", "known_error": "In our tests on 150 semiconductors to which it gave 1 to 4 eV, HSE06 missed the measured gap by 0.3 eV on average, and was up to about 1 eV too narrow in ionic ones."}, "notes": ["The change that spin–orbit coupling makes to the gap is from HSE06 made self-consistent with it.", "In our tests on 16 gaps under 4 eV, HSE06 with the coupling was 0.2 eV narrower than measured on average, and it can be 1 eV narrower in an ionic crystal."], "values": {"band_gap_eV": 1.91, "gap_type": "direct", "valence_top_at": "Γ", "conduction_bottom_at": "Γ", "least_direct_gap_eV": 1.91, "band_gap_with_spin_orbit_eV": 1.66, "least_direct_gap_with_spin_orbit_eV": 1.66}, "measured": ["Measured on ZnS0.5Te0.5 (alloy): band gap 2.36 eV."], "structure": {"cell": {"a": 4.081, "c": 5.728}, "sites": [["Zn", "2g", 0, 0.5, 0.2813], ["Te", "1a", 0, 0, 0], ["S", "1c", 0.5, 0.5, 0.5]], "relaxed_in": "r²SCAN", "starting_structure": "a calculated one from the Open Quantum Materials Database"}, "ground_state": {"method": "r²SCAN", "program": "dft", "energy_above_hull_meV_per_atom": 68, "band_gap_eV": 1.42, "band_gap_with_spin_orbit_eV": 1.2, "magnetic_order": "none"}, "run_times": {"this_property": ["HSE06 single point with band energies (4 atoms, 245 k-points, bands at 4 k-points): 19 s on 16 vCPUs (AMD EPYC).", "HSE06 single point (4 atoms, 32 k-points): 5 s on 16 vCPUs (AMD EPYC).", "HSE06+SOC single point (4 atoms, 32 k-points): 16 s on 16 vCPUs (AMD EPYC).", "Together these used 11 vCPU-minutes."]}}